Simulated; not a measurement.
{"formula": "C14H28N2O12Zn", "space_group": "P-1", "property": "Seebeck coefficient against doping and temperature", "of": {"carriers": "electrons"}, "method": {"name": "Boltzmann equation at a constant relaxation time, on r²SCAN's bands with spin–orbit coupling and without rVV10", "program": "The DFT code and BoltzTraP2 26.3.1", "known_error": "In our only tests with gaps over 1 eV in r²SCAN, on three oxides and TiCoSb, whose gaps reach 2.2 eV, it fell short of all 14 measured coefficients, typically by a third. Our checks add no k-points between the lines that a note describes, so a value can occasionally be off by several times what they show, above all where many bands cross near an edge, as in a supercell."}, "notes": ["Each mass is that of one parabolic band with as many electrons and the same conductivity or Seebeck coefficient.", "The values without an axis are for grains of all orientations side by side. In so low a symmetry the axes are the conductivity's principal ones, which are found anew at each doping and temperature.", "While one sign of carrier conducts, the coefficient depends on how the relaxation time changes with energy, and not on its length. The second set of values has scattering in proportion to the density of states, which in doped crystals missed measurements by more, nearly always falling short, and sometimes had the wrong sign.", "The highest power factor is sought among the dopings of 10¹⁷ to 10²¹ per cm³ that give the coefficient the carriers' own sign, and leave the Fermi level within 0.5 eV of the gap.", "Doping only moves the Fermi level in the static crystal's bands, which is crude at 10²¹ per cm³. Phonon drag and polarons are left out, and whether the crystal can be so doped or so heated isn't calculated.", "The remaining notes are on the crystal's structure and ground state.", "The gap in r²SCAN+rVV10 is typically 20 to 30% too narrow, by our tests."], "caution": "Some of these results are doubtful; see the notes after them.", "values": {"net_doping_per_cm3": [1e+18, 1e+19, 1e+20, 1e+21], "seebeck_coefficient_microvolt_per_K": {"300 K": [-689, -490, -291, -78], "600 K": [-707, -508, -308, -90], "900 K": [-711, -513, -312, -93]}, "seebeck_coefficient_with_scattering_by_density_of_states_microvolt_per_K": {"300 K": [-652, -454, -255, -45], "600 K": [-688, -490, -290, -72], "900 K": [-699, -501, -301, -82]}, "seebeck_coefficient_by_axis_microvolt_per_K": {"best conducting": {"300 K": [-692, -493, -294, -82], "600 K": [-708, -510, -310, -92], "900 K": [-713, -514, -314, -95]}, "second": {"300 K": [-687, -489, -289, -76], "600 K": [-705, -507, -306, -88], "900 K": [-710, -512, -312, -92]}, "third": {"300 K": [-678, -479, -280, -66], "600 K": [-700, -501, -301, -83], "900 K": [-707, -508, -308, -89]}}, "conductivity_over_relaxation_time_1e18_per_ohm_m_s": {"300 K": [0.0012, 0.012, 0.12, 0.8], "600 K": [0.00057, 0.0057, 0.055, 0.41], "900 K": [0.00037, 0.0037, 0.036, 0.27]}, "conductivity_over_relaxation_time_by_axis_1e18_per_ohm_m_s": {"best conducting": {"300 K": [0.0023, 0.023, 0.22, 1.6], "600 K": [0.0011, 0.011, 0.11, 0.8], "900 K": [0.00072, 0.0072, 0.07, 0.53]}, "second": {"300 K": [0.00079, 0.0079, 0.076, 0.52], "600 K": [0.00036, 0.0036, 0.035, 0.26], "900 K": [0.00023, 0.0023, 0.023, 0.17]}, "third": {"300 K": [0.00055, 0.0055, 0.052, 0.33], "600 K": [0.00024, 0.0024, 0.023, 0.16], "900 K": [0.00015, 0.0015, 0.015, 0.11]}}, "fermi_level_above_the_conduction_band_bottom_eV": {"300 K": [-0.17, -0.11, -0.05, 0.02], "600 K": [-0.38, -0.26, -0.15, -0.01], "900 K": [-0.6, -0.42, -0.24, -0.04]}, "conductivity_mass_in_electron_masses": {"300 K": [23, 23, 24, 35], "600 K": [50, 50, 51, 69], "900 K": [77, 77, 79, 100]}, "seebeck_mass_in_electron_masses": {"300 K": [4.5, 4.5, 4.4, 2.7], "600 K": [2.6, 2.6, 2.5, 1.6], "900 K": [1.8, 1.8, 1.7, 1.1]}, "highest_power_factor_over_relaxation_time_1e10_W_per_m_K2_s": {"300 K": 1.2, "600 K": 0.68, "900 K": 0.46}, "doping_at_that_power_factor_per_cm3": {"300 K": 3e+20, "600 K": 3e+20, "900 K": 3e+20}, "seebeck_coefficient_at_that_power_factor_microvolt_per_K": {"300 K": -206, "600 K": -208, "900 K": -205}, "gap_of_these_bands_eV": 2.95}, "structure": {"cell": {"a": 6.859, "b": 7.723, "c": 9.69, "alpha": 79.41, "beta": 87.37, "gamma": 70.91}, "sites": [["N", "2i", 0.0409, 0.8051, 0.1882], ["H", "2i", 0.0652, -0.0183, 0.6981], ["H", "2i", 0.0945, 0.1822, 0.4771], ["H", "2i", 0.1145, 0.353, 0.3014], ["H", "2i", 0.1381, 0.5754, 0.0913], ["H", "2i", 0.2418, 0.1933, 0.0174], ["H", "2i", 0.2454, 0.0882, 0.1723], ["H", "2i", 0.3053, 0.7638, 0.8693], ["H", "2i", 0.3984, 0.816, 0.9984], ["H", "2i", 0.3597, 0.4049, 0.5877], ["H", "2i", 0.3742, 0.3827, 0.8411], ["H", "2i", 0.39, 0.6236, 0.3654], ["H", "2i", 0.4155, 0.9025, 0.4073], ["H", "2i", 0.4381, 0.1745, 0.812], ["H", "2i", 0.5069, 0.0552, 0.3343], ["Zn", "1a", 0, 0, 0], ["C", "2i", 0.0097, 0.5634, 0.4349], ["C", "2i", 0.022, 0.1308, 0.6926], ["C", "2i", 0.0391, 0.2453, 0.5684], ["C", "2i", 0.0756, 0.4981, 0.3096], ["C", "2i", 0.0893, 0.6224, 0.19], ["C", "2i", 0.3996, 0.6403, 0.6512], ["C", "2i", 0.4748, 0.476, 0.576], ["O", "2i", 0.1525, 0.1582, 0.0926], ["O", "2i", 0.2871, 0.8627, 0.9269], ["O", "2i", 0.3435, 0.6051, 0.7767], ["O", "2i", 0.3975, 0.7992, 0.5892], ["O", "2i", 0.3991, 0.2504, 0.8859], ["O", "2i", 0.4314, 0.9734, 0.3148]], "relaxed_in": "r²SCAN+rVV10", "starting_structure": "a measured one from the Crystallography Open Database"}, "ground_state": {"method": "r²SCAN+rVV10", "program": "dft", "energy_above_hull_meV_per_atom": 96, "magnetic_order": "none"}, "notes_on_the_results": {"notes": ["The electrons are so heavy that they may hop rather than move in bands, which the calculation assumes.", "The bands have a gap of 2.95 eV, against a gap of 2.95 eV without spin–orbit coupling.", "Within 0.3 eV of their bottom, the conduction bands have minima at the zone-boundary point k = (0, 0.5, 0.5) (one valley). Here k is in the reciprocal axes of the conventional cell. Valleys with a barrier of under 15 meV between them count as one. Where two bands cross, the interpolation can make the crossing look like a valley.", "The sums count the calculated bands' states within 1.2 eV of the band edges, with BoltzTraP2's limit on the Fermi function's argument (fd._FD_XMAX) set to 60. For the second set, our script finds the mean squared velocity at each energy in bins of 0.005 meV, on up to eight randomly shifted k-meshes.", "BoltzTraP2 interpolated the bands from 657 k-points that symmetry leaves distinct, and misses further points near the edges by about 1 meV. The crystal's lattice planes lie up to 9.5 Å apart, so each k-point near a band edge was put on a line of 12 across the zone, at right angles to those planes. As a check, the sums were repeated with lines of half as many, and with a Fourier series that is smoother from one line to the next, each time with other random shifts. That changes the given tables of Seebeck coefficients and conductivities by 1% or less, with a coefficient's size taken as at least 86 μV/K and at most 500.", "The remaining notes are on the crystal's structure and ground state.", "Its volume ends 7% smaller than in the measured structure from which it began. The calculation leaves out thermal and zero-point expansion."]}, "run_times": {"this_property": ["r²SCAN single point, 2 runs (57 atoms): 10 s (24 k-points) and 18 s (90 k-points) on 16 vCPUs (AMD EPYC).", "r²SCAN single point with band energies, 3 runs (57 atoms, 24 k-points): from 11 s (bands at 15 k-points) to 22 s (bands at 107 k-points) on 16 vCPUs (AMD EPYC), summing to 46 s.", "r²SCAN+SOC single point with band energies, 2 runs (57 atoms, 24 k-points): 71 s (bands at 168 k-points) and 1.9 min (bands at 46 k-points) on 16 vCPUs.", "r²SCAN+SOC single point with band energies, 3 runs (57 atoms, 24 k-points, bands at 163 k-points): 4.3 to 6.3 min each on 16 vCPUs (Intel Xeon), summing to 16 min.", "BoltzTraP2, band interpolation and Boltzmann transport, 3 runs (57 atoms, 13 bands): from 15 s (330 irreducible k-points) to 20 s (657 irreducible k-points) on 4 vCPUs (AMD EPYC), summing to 55 s.", "BoltzTraP2, band interpolation and search for valleys (57 atoms, 13 bands, 174 irreducible k-points): 3 s on 4 vCPUs (AMD EPYC).", "Together these used 5.4 vCPU-hours."]}}